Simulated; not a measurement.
{"formula": "PdTeSe", "space_group": "P2_1/m", "property": "Bader charges", "method": {"name": "r²SCAN, with Bader's analysis of the density", "program": "our DFT code", "known_error": "In our tests on over 100 crystals, our DFT code's and VASP's mean charges of an element differed by 0.01 e in the median, and by about 0.3 e at most, in perchlorates, where our DFT code's match a calculation with all the electrons."}, "notes": ["A Bader charge is not an oxidation state: in a salt it's usually smaller, and in an alloy it also counts how the atoms share the space.", "Our own script averages the atoms' charges, and gives any maximum of the density on a bond between two like atoms of a non-metal or metalloid to those atoms.", "Electrons between the atoms, as in an electride, count as an atom's unless the density has a maximum there.", "The values leave out spin–orbit coupling."], "caution": "The crystal's structure or ground state is in some doubt; see the notes after the results.", "values": {"mean_charges_e": {"Pd": 0.05, "Te": 0.22, "Se": -0.26}, "mean_basin_volumes_Å3": {"Pd": 17.3, "Te": 26.7, "Se": 24.2}}, "structure": {"cell": {"a": 5.112, "b": 3.911, "c": 6.841, "beta": 93.89}, "sites": [["Pd", "2e", 0.0032, 0.25, 0.2407], ["Te", "2e", 0.2666, 0.25, 0.6045], ["Se", "2e", 0.7427, 0.25, 0.8988]], "relaxed_in": "r²SCAN", "starting_structure": "a calculated one from the Alexandria database"}, "ground_state": {"method": "r²SCAN", "program": "our DFT code", "energy_above_hull_meV_per_atom": 15, "magnetic_order": "none"}, "notes_on_the_results": {"notes": ["The remaining notes are on the crystal's structure and ground state.", "Another structure of this formula, one from the Materials Project in space group P3m1, lies 8 meV per atom below the crystal."]}, "run_times": {"this_property": ["Our DFT code, r²SCAN single point with Bader charges (6 atoms, 672 k-points): 34 s on 4 vCPUs (AMD EPYC)."]}}